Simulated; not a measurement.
{"formula": "Ti4Mo2Si3C3", "space_group": "C2/c", "property": "plasma frequency and Fermi velocity", "method": {"name": "r²SCAN", "program": "The DFT code and BoltzTraP2 26.3.1", "known_error": "In our tests on 28 metals, its plasma frequencies missed the measured ones by 13% in the median and were mostly too high, most of all in the magnets Fe and FeSn, at 1.7 and 2.6 times the measured."}, "notes": ["BoltzTraP2 interpolated the bands from 1469 irreducible k-points. The sums over the Fermi surface are at 300 K, without spin–orbit coupling. The plasma frequency is Drude's, unscreened. All electrons are taken to have one mean free path λ, which isn't calculated. Correlations that make electrons heavier are left out."], "values": {"plasma_frequency_eV": 3.29, "rms_fermi_velocity_1e5_m_per_s": 3.39, "resistivity_times_mean_free_path_1e-16_ohm_m2": 16.7, "lowest_plasma_frequency_eV": 2.56, "highest_plasma_frequency_eV": 3.67, "resistivity_times_mean_free_path_along_best_axis_1e-16_ohm_m2": 14.0, "resistivity_times_mean_free_path_along_worst_axis_1e-16_ohm_m2": 24.6}, "structure": {"cell": {"a": 9.102, "b": 5.271, "c": 13.102, "beta": 103.47}, "sites": [["Ti", "8f", 0.1149, 0.0821, 0.0959], ["Ti", "8f", 0.2176, 0.0843, 0.4042], ["Mo", "8f", 0.0553, 0.4151, 0.9116], ["Si", "4e", 0, 0.8829, 0.25], ["Si", "8f", 0.1499, 0.4345, 0.2504], ["C", "4c", 0.25, 0.25, 0], ["C", "8f", 0.0856, 0.2432, 0.4999]], "relaxed_in": "r²SCAN", "starting_structure": "a calculated one from the Open Quantum Materials Database"}, "ground_state": {"method": "r²SCAN", "program": "dft", "energy_above_hull_meV_per_atom": 122, "magnetic_order": "none"}, "notes_on_the_results": {"notes": ["The plasma frequency is 3.67 eV at 16° from a, 3.54 along b and 2.56 at 16° from the normal to the ab plane, with a root mean square of 3.29. On their own k-mesh, these sums have 0.46 states per eV and atom at the Fermi level.", "The resistivity times λ is 14.0 × 10⁻¹⁶ Ω m² at 15° from a, 14.9 along b and 24.6 at 15° from the normal to the ab plane, with a harmonic mean of 16.7."]}, "run_times": {"this_property": ["r²SCAN single point with band energies, 8 runs (24 atoms, 160 k-points): from 26 s (bands at 70 k-points) to 91 s (bands at 734 k-points) on 16 vCPUs, summing to 8.3 min.", "BoltzTraP2, band interpolation and Boltzmann transport, 4 runs (24 atoms): from 6 s (9 bands, 70 irreducible k-points) to 17 s (10 bands, 1,469 irreducible k-points) on 4 vCPUs (AMD EPYC), summing to 37 s.", "Together these used 2.2 vCPU-hours."]}}